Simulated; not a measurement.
{"formula": "CsGa(SeO3)2", "space_group": "C2/m", "property": "electric field gradients and quadrupole couplings", "method": {"name": "r²SCAN", "program": "dft", "known_error": "In our tests on 74 crystals, 83 quadrupole couplings of various elements lay typically 10% from the measured ones, and within 25% four times in five, though small ones can be far off."}, "notes": ["The gradients are for atoms at rest. Vzz is the tensor's principal value of largest size. A coupling is the size of eQVzz/h, for the isotope's tabulated quadrupole moment Q (Stone, IAEA, INDC(NDS)-0833, 2021). A site's number counts its element's sites in the structure's order.", "The remaining notes are on the crystal's structure and ground state.", "The gap in r²SCAN is typically 20 to 30% too narrow, by our tests."], "caution": "Some of these results are doubtful; see the notes after them.", "structure": {"cell": {"a": 13.901, "b": 5.495, "c": 18.398, "beta": 107.7}, "sites": [["Cs", "2a", 0, 0, 0], ["Cs", "2d", 0, 0.5, 0.5], ["Cs", "4i", 0.0495, 0, 0.7073], ["Ga", "4i", 0.299, 0, 0.6347], ["Ga", "4i", 0.3433, 0, 0.1279], ["Se", "4i", 0.2061, 0, 0.4543], ["Se", "4i", 0.2359, 0, 0.9445], ["Se", "4i", 0.2418, 0, 0.2666], ["Se", "4i", 0.4454, 0, 0.8196], ["O", "4i", 0.1799, 0, 0.5396], ["O", "4i", 0.346, 0, 0.018], ["O", "4i", 0.3449, 0, 0.2355], ["O", "4i", 0.4207, 0, 0.7229], ["O", "8j", 0.0344, 0.2763, 0.8479], ["O", "8j", 0.1332, 0.242, 0.4109], ["O", "8j", 0.2258, 0.2595, 0.6721], ["O", "8j", 0.2429, 0.26, 0.1076]], "relaxed_in": "r²SCAN", "starting_structure": "a measured one from the Crystallography Open Database"}, "values": {"sites": {"Cs1": {"Vzz_1e21_V_per_m2": -5.73, "asymmetry": 0.22, "isotope": "133Cs", "quadrupole_coupling_size_MHz": 0.475, "highest_NQR_line_MHz": 0.101}, "Cs2": {"Vzz_1e21_V_per_m2": -11.2, "asymmetry": 0.59, "isotope": "133Cs", "quadrupole_coupling_size_MHz": 0.93, "highest_NQR_line_MHz": 0.192}, "Cs3": {"Vzz_1e21_V_per_m2": -4.88, "asymmetry": 0.85, "isotope": "133Cs", "quadrupole_coupling_size_MHz": 0.404, "highest_NQR_line_MHz": 0.08}, "Ga1": {"Vzz_1e21_V_per_m2": 2.27, "asymmetry": 0.43, "Vzz_axis": "at 71° to its shortest bond (to O)", "isotope": "69Ga", "quadrupole_coupling_size_MHz": 9.37, "highest_NQR_line_MHz": 4.83}, "Ga2": {"Vzz_1e21_V_per_m2": -0.99, "asymmetry": 0.98, "isotope": "69Ga", "quadrupole_coupling_size_MHz": 4.08, "highest_NQR_line_MHz": 2.34}, "Se1": {"Vzz_1e21_V_per_m2": -34.7, "asymmetry": 0.0}, "Se2": {"Vzz_1e21_V_per_m2": -34.5, "asymmetry": 0.01}, "Se3": {"Vzz_1e21_V_per_m2": -32.7, "asymmetry": 0.06}, "Se4": {"Vzz_1e21_V_per_m2": -35.2, "asymmetry": 0.04}, "O1": {"Vzz_1e21_V_per_m2": 14.1, "asymmetry": 0.35, "isotope": "17O", "quadrupole_coupling_size_MHz": 8.71, "highest_NQR_line_MHz": 2.55}, "O2": {"Vzz_1e21_V_per_m2": 13.9, "asymmetry": 0.26, "isotope": "17O", "quadrupole_coupling_size_MHz": 8.57, "highest_NQR_line_MHz": 2.54}, "O3": {"Vzz_1e21_V_per_m2": 15.1, "asymmetry": 0.31, "isotope": "17O", "quadrupole_coupling_size_MHz": 9.38, "highest_NQR_line_MHz": 2.76}, "O4": {"Vzz_1e21_V_per_m2": 14.3, "asymmetry": 0.05, "isotope": "17O", "quadrupole_coupling_size_MHz": 8.85, "highest_NQR_line_MHz": 2.65}, "O5": {"Vzz_1e21_V_per_m2": 14.3, "asymmetry": 0.35, "isotope": "17O", "quadrupole_coupling_size_MHz": 8.87, "highest_NQR_line_MHz": 2.6}, "O6": {"Vzz_1e21_V_per_m2": 14.3, "asymmetry": 0.3, "isotope": "17O", "quadrupole_coupling_size_MHz": 8.83, "highest_NQR_line_MHz": 2.6}, "O7": {"Vzz_1e21_V_per_m2": 15.0, "asymmetry": 0.15, "isotope": "17O", "quadrupole_coupling_size_MHz": 9.27, "highest_NQR_line_MHz": 2.77}, "O8": {"Vzz_1e21_V_per_m2": 13.8, "asymmetry": 0.4, "isotope": "17O", "quadrupole_coupling_size_MHz": 8.56, "highest_NQR_line_MHz": 2.49}}}, "ground_state": {"method": "r²SCAN", "program": "dft", "energy_above_hull_meV_per_atom": 0, "magnetic_order": "none"}, "notes_on_the_results": {"notes": ["By Löwdin's projections, Ga1's p orbital along the axis of Vzz holds 0.42 electrons, and the two across it 0.45 each on average; Ga2's p orbital along the axis of Vzz holds 0.44 electrons, and the two across it 0.44 each on average. These counts move charge from anions to cations, so they compare only between sites with like neighbours, and to about 0.03 electron. In our tests an imbalance of under 0.2 electron followed the gradient poorly.", "Where the asymmetry is near 1, Vzz's sign and axis say little."]}, "run_times": {"this_property": ["r²SCAN single point with electric field gradients (40 atoms, 80 k-points): 27 s on 16 vCPUs (AMD EPYC).", "r²SCAN single point (40 atoms, 80 k-points): 23 s on 16 vCPUs (AMD EPYC).", "Together these used 13 vCPU-minutes."]}}